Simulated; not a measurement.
{"formula": "Sc5CoCu2", "space_group": "Pbam", "property": "a calculation that gave no result", "of": {"calculation": "a calculation of field gradients", "settings": {"element": "Cu", "spin_orbit": false}}, "method": {"name": "a calculation of field gradients, for the crystal as relaxed in r²SCAN", "program": "dft"}, "notes": ["The remaining notes are on the crystal's structure and ground state.", "r²SCAN puts the magnetic metals Cr, Fe and Co too low in energy beside many of their compounds, so one that has been made can seem unstable, most of all where that element is among its competing phases."], "caution": "The crystal's structure or ground state is in some doubt; see the notes after the results.", "structure": {"cell": {"a": 6.026, "b": 10.748, "c": 4.55}, "sites": [["Sc", "2a", 0, 0, 0], ["Sc", "4g", 0.1448, 0.2902, 0], ["Sc", "4h", 0.1727, 0.6012, 0.5], ["Co", "2c", 0, 0.5, 0], ["Cu", "4h", 0.1105, 0.8623, 0.5]], "relaxed_in": "r²SCAN", "starting_structure": "a calculated one from the Alexandria database"}, "ground_state": {"method": "r²SCAN", "program": "dft", "energy_above_hull_meV_per_atom": 53, "magnetic_order": "ferrimagnetic", "kind_of_order_is_decided_in_this_method": false}, "notes_on_the_results": {"notes": ["The electrons settled in another state when they were calculated again.", "The remaining notes are on the crystal's structure and ground state.", "The magnetic order is undecided, since the lowest states are too close to rank with confidence. DFT often gives a metal weak moments that the real one lacks, so this one's may not be real."]}, "run_times": {"this_calculation": ["r²SCAN single point with electric field gradients, 3 runs (16 atoms, spin-polarised): from 1.7 min (288 k-points) to 6.4 min (630 k-points) on 16 vCPUs, summing to 9.8 min."]}}